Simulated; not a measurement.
{"formula": "Mn2FeZn", "space_group": "P4mm", "property": "magnetic ground state among collinear orders", "method": {"name": "r²SCAN", "program": "dft", "known_error": "On metals of V to Ni other than oxides and halides in our tests, it told rightly whether a magnet has a net moment or is an antiferromagnet in 82 of 96, made strong magnets' net moments 14% too large on average, and gave moments to 13 of 22 that have no magnetic order. Its competing phases and elements may have used any of our builds. Put on one zero, their energies agreed within 0.13 meV per atom in nine of ten, but about one magnetic run in fifty ended in another state."}, "notes": ["The moments are spins alone, and a site's is that within a sphere whose radius is about 0.4 of its atom's shortest bond.", "A label such as Mn1 counts that element's sites, in the structure's order.", "r²SCAN puts the magnetic metals Cr, Fe and Co too low in energy beside many of their compounds, so one that has been made can seem unstable, most of all where that element is among its competing phases.", "Plain r²SCAN's moments in the antiferromagnetic metals that we tested were about right where the measured ones are large, but 1 to 2 μB too high where those are about 2 μB or less. Plain r²SCAN also gives moments, small or large, to many metals that have no magnetic order.", "r²SCAN's large moments on Mn made several metals' volumes over 5% too large in our tests."], "caution": "Some of these results are doubtful; see the notes after them.", "values": {"magnetic_order": "antiferromagnetic", "kind_of_order_is_decided_in_this_method": true, "net_moment_μB_per_formula_unit": 0.0, "site_moments_μB": {"Mn1": [3.72, -3.72], "Mn2": [3.59, -3.59], "Fe": [2.92, -2.92], "Zn": [0.1, -0.1]}, "list_of_orders": [{"order": "the ground state's order (spins opposed in none of the Fe–Mn2 pairs at 2.65 Å, all of the Mn1–Mn2 pairs at 2.74 Å and none of the Fe–Mn1 pairs at 3.76 Å)", "energy_meV_per_magnetic_atom": -100}, {"order": "spins opposed in none of the Fe–Mn2 pairs at 2.65 Å, all of the Mn1–Mn2 pairs at 2.74 Å and all of the Fe–Mn1 pairs at 3.76 Å", "energy_meV_per_magnetic_atom": -77}, {"order": "spins opposed in all of the Fe–Mn2 pairs at 2.65 Å, all of the Mn1–Mn2 pairs at 2.74 Å and none of the Fe–Mn1 pairs at 3.76 Å", "energy_meV_per_magnetic_atom": -10.0}, {"order": "parallel spins", "energy_meV_per_magnetic_atom": 0}, {"order": "Fe opposed to Mn (spins opposed in all of the Fe–Mn2 pairs at 2.65 Å, none of the Mn1–Mn2 pairs at 2.74 Å and all of the Fe–Mn1 pairs at 3.76 Å)", "energy_meV_per_magnetic_atom": 25}]}, "structure": {"cell": {"a": 2.673, "c": 7.603}, "sites": [["Mn", "1a", 0, 0, 0], ["Mn", "1b", 0.5, 0.5, 0.2606], ["Fe", "1a", 0, 0, 0.5055], ["Zn", "1b", 0.5, 0.5, 0.7472]], "relaxed_in": "r²SCAN", "starting_structure": "a calculated one from the Alexandria database"}, "ground_state": {"method": "r²SCAN", "program": "dft", "energy_above_hull_meV_per_atom": 79}, "notes_on_the_results": {"notes": ["By their coarse meshes of k-points, the list's energies can be several meV off.", "Spins are parallel out to 2.67 Å, and opposed in all of the Mn1–Mn2 pairs at 2.74 Å and in none of the Fe–Mn1 pairs at 3.76 Å. The spins form (001) layers 1.9 to 3.8 Å apart, three up and three down.", "This is the lowest state found from 23 collinear starts. The list's distances and energies, per Mn or Fe atom, are from rougher runs with fewer k-points, on one structure close to the final one. With the two compared states relaxed and with the full k-points, this state lies 91 meV per Mn or Fe atom below parallel spins. The list leaves out further states, from +17.1 up."]}}